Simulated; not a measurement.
{"formula": "CsHfCl14", "space_group": "P1", "property": "magnetic ground state among collinear orders", "method": {"name": "r²SCAN+rVV10", "program": "dft", "known_error": "On insulators without a U in our tests, it told rightly whether a magnet has a net moment or is an antiferromagnet in 124 of 135, missed measured ordered moments by 0.4 μB on average, and gave an order to 9 of 22 that really have none. Its competing phases and elements may have used any of our builds. Put on one zero, their energies agreed within 0.13 meV per atom in nine of ten, but about one magnetic run in fifty ended in another state."}, "notes": ["The moments are spins alone, and a site's is that within a sphere whose radius is about 0.4 of its atom's shortest bond.", "A label such as Cl2 counts that element's sites, in the structure's order.", "The values with spin–orbit coupling rest on a further run, with no atom moved and the spins started along c. All the others leave it out.", "Where the moments lie on non-metals, the gap in r²SCAN+rVV10 can be far narrower than a hybrid functional's."], "caution": "Some of these results are doubtful; see the notes after them.", "structure": {"cell": {"a": 7.98, "b": 7.078, "c": 9.259, "alpha": 87.04, "beta": 109.45, "gamma": 101.15}, "sites": [["Cs", "1a", 0, 0, 0], ["Hf", "1a", 0.3674, 0.5976, 1.0202], ["Cl", "1a", 0.1174, 0.773, 0.5268], ["Cl", "1a", 0.2478, 0.3824, 0.7778], ["Cl", "1a", 0.4075, 0.2933, 1.1644], ["Cl", "1a", 0.3357, 0.8809, 0.8601], ["Cl", "1a", 0.4027, 0.7716, 0.2408], ["Cl", "1a", 0.4932, 0.3425, 0.472], ["Cl", "1a", 0.5595, 0.3856, 0.7001], ["Cl", "1a", 0.6684, 0.6123, 1.0122], ["Cl", "1a", 0.7961, 0.1991, 0.2629], ["Cl", "1a", 0.6024, -0.1047, 0.6677], ["Cl", "1a", 0.8178, 0.8568, 0.6111], ["Cl", "1a", 1.0675, 0.2379, 0.3522], ["Cl", "1a", 0.9384, 0.7026, 0.315], ["Cl", "1a", 1.0357, 0.5004, 0.9508]], "relaxed_in": "r²SCAN+rVV10", "starting_structure": "a calculated one from the Alexandria database"}, "values": {"magnetic_order": "ferromagnetic", "kind_of_order_is_decided_in_this_method": false, "net_moment_μB_per_formula_unit": 1.0, "magnetisation_T": 0.024, "site_moments_μB": {"Cl2": 0.42, "Cl6": 0.04, "Cl7": 0.17, "Cl14": 0.17}, "with_spin_orbit": {"sizes_of_spin_moments_μB": {"Cl": {"from": 0.0, "to": 0.42}}, "net_spin_moment_μB_per_formula_unit": 1.0}, "without_it_on_the_same_k_points": {"sizes_of_spin_moments_μB": {"Cl": {"from": 0.0, "to": 0.42}}, "net_spin_moment_μB_per_formula_unit": 1.0}, "list_of_orders": [{"order": "parallel spins", "energy_meV_per_magnetic_atom": 0}, {"order": "spins opposed in all of the Cl2–Cl2 pairs at 7.08 Å, none at 7.98 Å and none at 9.26 Å", "energy_meV_per_magnetic_atom": 0.0}, {"order": "spins opposed in none of the Cl2–Cl2 pairs at 7.08 Å, none at 7.98 Å and all at 9.26 Å", "energy_meV_per_magnetic_atom": 0.0}, {"order": "spins opposed in all of the Cl2–Cl2 pairs at 7.08 Å, none at 7.98 Å and all at 9.26 Å", "energy_meV_per_magnetic_atom": 0.1}]}, "ground_state": {"method": "r²SCAN+rVV10", "program": "dft", "energy_above_hull_meV_per_atom": 77}, "notes_on_the_results": {"notes": ["By their coarse meshes of k-points, the list's energies can be several meV off.", "The crystal's relaxation moved far from the starting structure.", "The magnetic order is undecided, since the lowest states are too close to rank with confidence. One of them has opposed spins and no net moment, and the values are for another. The spins lie 7.1 Å or more apart and hardly couple, so they would be paramagnetic at all but the lowest temperatures.", "This is the lowest state found from 13 collinear starts. The list's distances and energies, per magnetic atom, are from rougher runs with fewer k-points, on the structure relaxed from parallel spins. With the full k-points, and relaxed only where that promised a gain, the best other state lies within 0.1 meV per magnetic atom of it. The list leaves out further states, from +0.5 up. The atoms that count as magnetic here are 7% of the Cl."]}}